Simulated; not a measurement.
{"step": "O2* → 2 O*", "covered_by": "(MeCp)*, 3 in the cell, or 1.9 a nm²", "abbreviations": {"MeCp": "methylcyclopentadienyl, C6H7"}, "face": "Ru(0001)", "about": "Part of a network of reactions for the thermal atomic layer deposition of Ru on itself. The slab was cut from the crystal at rev-vdW-DF2's lattice (a = 2.711, c = 4.276 Å), and is 6.4 Å thick, with its lowest 50% of atoms held. In rev-vdW-DF2's tests of this slab with Cl, CO and an adatom, a finer k-mesh than the energies' moved an energy of adsorption by up to 0.01 eV (0.5%), a wider cell (where the site was the same) by 0.01 eV (0.6%), and more held layers by 0.07 eV (3.3%), where the percentages are of those energies' mean size.", "method": "Plane-wave PAW DFT in our DFT code. rev-vdW-DF2 made the structures and vibrations, from starts that learned potentials proposed, and r²SCAN+rVV10, optB88-vdW and RPBE are single points on those structures. optB88-vdW is close kin to rev-vdW-DF2, so their agreement shows little. RPBE has no dispersion, so it binds large fragments too weakly, to the slab and to each other. A star marks what is adsorbed. Energies are electronic, with no zero-point energy unless they say so. PET-MAD ran with D3 dispersion. The slab is Ru100, with its lowest 50 atoms held, in a cell of 1.59 nm² by 22.5 Å, with a dipole correction. Its k-mesh is 2×2 shifted for structures and 3×3 shifted for energies, which are extrapolated from a Gaussian smearing of 0.2 eV. Each energy had a search for lower electronic states. rev-vdW-DF2's also tested for a magnet, and the other methods have spin only where it found one. In a bond or a structure the slab's atoms are marked (s) and the layer's (l), and z is from the slab's highest atom under the layer alone. Atoms count as bonded within 1.22 times the sum of their covalent radii plus 0.1 Å, and hollows of different stacking aren't told apart. Wavenumbers are with the slab held still, so by the reduced mass the stretch of a bond to one of its atoms is too low, by up to about half where that atom is much the lighter. The layer is held still too, so the stretch of a heavy atom's bond to one of its light atoms can be several times too low. The layer's copies are spectators, and whatever the equation names is added to them. Every structure has that same count, which stay whole on the slab but are arranged anew, and its energy is taken against the layer alone, as its own search arranged it, which needn't be the lowest way. What is added can squeeze the spectators into the rest of a small cell, which can cost more than on a wide face at this coverage. Only a metal atom that is added, bare or in a complex, may bond to spectators, and not if one of its ligands is their like. Any other bond to one counts as another species, and so as another step. Whether such a layer would form, or last at a process's temperature, isn't tested here. Each reactant and product is at its lowest found, in a cell of its own with the whole layer. But O2* was sought by landing the free molecule, so a lower form may lie behind a barrier. A path may pass through such a form, and the values still count from the given one.", "the_layer_alone_in_rev-vdW-DF2": {"copies_by_their_bonds": {"C to 1 Ru (×5)": 2, "C to 1 Ru (×4); C to 2 Ru": 1}}, "search": "The learned potential PET-MAD began 18 scans and 40 guesses with the bonds half made, tried tops in 112 further arrangements of the spectators, and refined the lowest. DFT tried 4 of its lowest paths, and a lower one may exist. Moves between sites, of the spectators too, are taken to be faster than the step.", "known_errors": ["Against 15 barriers of small molecules on Ru, Rh, Ir and NiAl, derived from measurements (three are those of functionals that match molecular beams, one of them RPBE), the mean absolute error was 0.41 eV (46% of the mean size) in rev-vdW-DF2, 0.50 (55%) in r²SCAN+rVV10, 0.35 (39%) in optB88-vdW and 0.16 (18%) in RPBE. On average rev-vdW-DF2 put the 7 from the gas 0.56 eV (77%) too low, the 5 splittings on the surface 0.29 eV (31%) too low and the 3 recombinations 0.28 eV (22%) too high. In rev-vdW-DF2, 29 differences between them of over 0.2 eV (0.87 on average) were 58% off, and 86% had the right sign. So rev-vdW-DF2 missed our pass mark (0.2 eV and 25%, with differences under 50% off and 85% right in sign). RPBE met it. Trends between faces are barely tested. No measured case had a halogen, a precursor or a large ligand, or was on Mo or a silicide.", "That check is of clean faces. Among spectators only two values were checked, water's binding among O on Ru and CO's barrier to burning among O on Rh (with 0.44 of a layer, against the measured 0.5), and the mean absolute error was 0.18 eV (20% of the mean size) in rev-vdW-DF2, 0.33 (37%) in r²SCAN+rVV10, 0.18 (21%) in optB88-vdW and 0.27 (30%) in RPBE. These are too few for a pass.", "A lower arrangement may exist. A fragment that is no step's reactant has seldom had such a start.", "Of 161 random states and tops on covered faces, a search twice as long from another seed found one lower by over 0.1 eV for 29 (18%), by 1.12 eV at most, and only a higher one for 25. It found one for 1 of the 2 that had none.", "In 14 random cases with no spin in the narrower cells, VASP's r²SCAN+rVV10 gave the saddles' heights over their two ends within 0.008 eV of this program's on average (1.0% of their mean size), and 0.04 eV at worst."], "outcome": "On the lowest proposed path DFT found no saddle, and its start relaxed straight to the products. The top is no stationary point: DFT relaxed it with its reacting coordinates held where PET-MAD's path was highest, and with springs on any other bond within the adsorbate that was about to part.", "reaction_energy_eV": {"covered": {"rev-vdW-DF2": -3.85, "r²SCAN+rVV10": -4.19, "optB88-vdW": -3.83, "RPBE": -3.5, "range": "0.69 eV, 18% of their mean size (0.36 eV without RPBE)", "signs": "agree"}}, "in_rev-vdW-DF2": {"apart": {"O2*": "O to 1 Ru (×2)", "O*": "O to 3 Ru"}, "along_the_path": {"top": {"eV_against_the_top_on_the_structures_mesh": 0.0, "parting_O1–O2_Å": 1.66, "bonded": "O to 1 Ru; O to 2 Ru"}, "after": {"eV_against_the_top_on_the_structures_mesh": -2.73, "parting_O1–O2_Å": 2.9, "bonded": "O to 3 Ru (×2)"}}, "at_the_top": {"bonds_to_the_slab_Å": {"O1–Ru(s)": [1.87], "O2–Ru(s)": [2.04, 2.09]}, "bader_charge_e": -1.14, "bader_charges_e": {"O1": -0.54, "O2": -0.59}, "work_function_eV": {"the_layer_alone": 3.84, "with_it": 4.0}, "wavenumbers_cm-1": "495i 66 220 241 451 541", "to_the_nearest_spectators_Å": ["O2–H(l) 2.41", "O1–H(l) 2.47", "O1–H(l) 2.86"], "structure_Å": "O1 0.00 0.00 1.72; O2 0.21 -1.64 1.52; Ru(s) 0.17 0.64 -0.03; Ru(s) -1.10 -1.74 -0.11; Ru(s) 1.50 -1.75 -0.07; H(l) -1.70 -2.79 2.42; H(l) -1.34 1.92 2.50; H(l) 2.73 -0.35 2.47"}}, "notes": ["On the clean face's lowest proposed path DFT found no saddle, as it only falls towards the products, so there is no top to compare.", "Some of the clean face's values are from a cell of another width.", "Where a top lies below the reactants or the products, the barrier is only the rise to the higher of those."], "doubts": ["The barrier to getting through the layer from the gas has no estimate here, and may be what limits this step.", "Some of these results are doubtful; see the notes after them."], "notes_on_the_results": {"doubts": ["In rev-vdW-DF2 3 of 5 starts of O2* didn't stay as they were. The lowest of those became 2 O*, 3.17 eV below the given state, which may be short-lived."]}, "run_times": ["a search for a fragment's layers with the learned potential PET-MAD (217 atoms): 6,153 s on 16 vCPUs (AMD EPYC).", "anneals by molecular dynamics, and relaxations with a learned potential, and not DFT (139 atoms): 61 s on one shared H100.", "relaxations with a learned potential, and not DFT (139 atoms): 2 s on one shared H100.", "rev-vdW-DF2 relaxation of a slab in our DFT code, 4 runs (139 atoms): 289 to 749 s each on 16 vCPUs (AMD EPYC).", "rev-vdW-DF2 single point on a slab in our DFT code, with a search for lower electronic states, 4 runs (139 to 141 atoms): 71 to 1,580 s each on 16 vCPUs (AMD EPYC, Intel Xeon).", "a search for a fragment's poses with the learned potential PET-MAD (102 atoms): 189 s on 16 vCPUs (AMD EPYC).", "a search for a step's saddles with the learned potential PET-MAD, 2 runs (102 to 141 atoms): 743 to 2,918 s each on 16 vCPUs (AMD EPYC).", "a search for a fragment's poses among spectators with the learned potential PET-MAD (141 atoms): 361 s on 16 vCPUs (AMD EPYC).", "rev-vdW-DF2 search for a saddle and its ends in our DFT code, with the learned potential PET-MAD choosing the steps (141 atoms): 2,878 s on 16 vCPUs (Intel Xeon).", "r²SCAN+rVV10 single point on a slab in our DFT code, with a search for lower electronic states, 2 runs (139 to 141 atoms): 377 to 710 s each on 16 vCPUs (AMD EPYC, Intel Xeon).", "optB88-vdW single point on a slab in our DFT code, with a search for lower electronic states, 2 runs (139 to 141 atoms): 137 to 254 s each on 16 vCPUs (Intel Xeon).", "RPBE single point on a slab in our DFT code, with a search for lower electronic states, 2 runs (139 to 141 atoms): 64 to 104 s each on 16 vCPUs (AMD EPYC).", "rev-vdW-DF2 force constants of an adsorbate by finite differences in our DFT code (141 atoms): 494 s on 16 vCPUs (Intel Xeon)."]}